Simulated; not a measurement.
{"step": "CH3CH(CH2)N* → CH3CH(CH)N* + H*", "face": "CoSi₂(110)", "about": "Part of a network of reactions for the thermal atomic layer deposition of CoSi2 on itself. The slab was cut from the crystal at rev-vdW-DF2's lattice (a = 5.349 Å), and is 7.6 Å thick, with its lowest 60% of atoms held and Co and Si outermost. In rev-vdW-DF2 its surface energy is 16% above that of the lowest face that was tried, (111), at chemical potentials midway between those of the film's equilibria with its two neighbouring solids. In rev-vdW-DF2's tests of this slab with Cl, CO and an adatom, a finer k-mesh than the energies' moved an energy of adsorption by up to 0.03 eV (1.8%), a wider cell (where the site was the same) by 0.02 eV (1.3%), and more held layers by 0.03 eV (1.8%), where the percentages are of those energies' mean size.", "method": "Plane-wave PAW DFT in our DFT code. rev-vdW-DF2 made the structures and vibrations, from starts that learned potentials proposed, and r²SCAN+rVV10, optB88-vdW and RPBE are single points on those structures. optB88-vdW is close kin to rev-vdW-DF2, so their agreement shows little, and RPBE has no dispersion, so it binds large fragments too weakly. A star marks what is adsorbed. Each fragment is alone in its cell on a clean face, where a film that grows is crowded and rough. Energies are electronic, with no zero-point energy unless they say so. The slab is Co30Si60, with its lowest 54 atoms held, in a cell of 1.21 nm² by 25 Å, with a dipole correction. Its k-mesh is 2×2 shifted for structures and 3×3 shifted for energies, which are extrapolated from a Gaussian smearing of 0.2 eV. Each energy had a search for lower electronic states. rev-vdW-DF2's also tested for a magnet, and the other methods have spin only where it found one. Wavenumbers are with the slab held still, so by the reduced mass the stretch of a bond to one of its atoms is too low, by up to about half where that atom is much the lighter. Reactants and products are each at their lowest found, and apart, from runs that aren't among those timed here. Atoms count as bonded within 1.22 times the sum of their covalent radii plus 0.1 Å, and hollows of different stacking aren't told apart.", "search": "The learned potential PET-MAD began 18 scans and 40 guesses with the bonds half made, and refined the lowest, which it also tried at 24 other places. Another learned potential climbed from 32 copies of the lowest tops. DFT tried 2 of the lowest paths, and a lower one may exist. Moves between sites and conformers are taken to be faster than the step. One calculator jumped between all these structures, which is the likely cause of any warning on its trajectory's energy.", "known_errors": ["Against 15 barriers of small molecules on Ru, Rh, Ir and NiAl, derived from measurements (three are those of functionals that match molecular beams, one of them RPBE), the mean absolute error was 0.41 eV (46% of the mean size) in rev-vdW-DF2, 0.50 (55%) in r²SCAN+rVV10, 0.35 (39%) in optB88-vdW and 0.16 (18%) in RPBE. On average rev-vdW-DF2 put the 7 from the gas 0.56 eV (77%) too low, the 5 splittings on the surface 0.29 eV (31%) too low and the 3 recombinations 0.28 eV (22%) too high. In rev-vdW-DF2, 29 differences between them of over 0.2 eV (0.87 on average) were 58% off, and 86% had the right sign. So rev-vdW-DF2 missed our pass mark (0.2 eV and 25%, with differences under 50% off and 85% right in sign). RPBE met it. Trends between faces are barely tested. No measured case had a halogen, a precursor or a large ligand, or was on Mo or a silicide.", "A random 162 steps were searched again on PET-MAD alone, about three times as hard and from another seed. In rev-vdW-DF2 its top was over 0.1 eV lower (about 14% of a typical barrier) in 24, and that much higher in 11. Only 10 of the lower ones were converged saddles that lead to the products, and those were at most 0.5 eV lower.", "As a test of the program alone, VASP made r²SCAN+rVV10 single points on the same structures for 1099 steps of smaller fragments without spin. Its barriers differed from our DFT code's by a mean 0.004 eV (0.6% of their mean size), and by at most 0.03."], "outcome": "The top is a saddle that was converged on DFT's forces, with a negative curvature along its mode. DFT relaxations from its two sides gave the structures before and after it. Those could stop at 0.05 eV/Å, so either may be a shelf and no true minimum.", "top_above_the_reactants_eV": {"rev-vdW-DF2": 0.44, "r²SCAN+rVV10": 0.47, "optB88-vdW": 0.46, "RPBE": 0.49, "range": "0.05 eV, 11% of their mean size (0.03 eV without RPBE)"}, "reaction_energy_eV": {"rev-vdW-DF2": 0.05, "r²SCAN+rVV10": 0.04, "optB88-vdW": 0.02, "RPBE": 0.14, "range": "0.12 eV, of values near zero (0.03 eV without RPBE)", "signs": "too near zero to tell"}, "rates": {"about": "By transition-state theory, at kT/h over the highest in free energy of the top and the two sides, with no tunnelling, diffusion or count of equivalent paths. Where two fragments meet, a constant is per site, and is to be multiplied by both coverages. The adsorbate's atoms vibrate harmonically on a rigid slab, with imaginary modes and those under 50 cm⁻¹ raised to that, which understates the entropy of what is loosely bound.", "°C": [200, 300, 400], "forward": {"rev-vdW-DF2_zero_point_change_to_the_top_eV": -0.12, "rev-vdW-DF2_prefactor_over_the_top_at_300_°C_per_s": "8.9e+12", "log10_rate_constant_per_s": {"rev-vdW-DF2": [9.5, 10.1, 10.6], "r²SCAN+rVV10": [9.1, 9.8, 10.3], "optB88-vdW": [9.2, 9.9, 10.4], "RPBE": [8.9, 9.7, 10.2], "range": [0.6, 0.4, 0.4], "range_without_RPBE": [0.4, 0.3, 0.3]}}, "backward": {"rev-vdW-DF2_zero_point_change_to_the_top_eV": -0.01, "rev-vdW-DF2_prefactor_over_the_top_at_300_°C_per_s": "1.4e+13", "log10_rate_constant_per_s": {"rev-vdW-DF2": [9.1, 9.8, 10.4], "r²SCAN+rVV10": [8.6, 9.4, 10.0], "optB88-vdW": [8.5, 9.3, 9.9], "RPBE": [9.5, 10.2, 10.7], "range": [1.0, 0.9, 0.8], "range_without_RPBE": [0.6, 0.5, 0.5]}}}, "in_rev-vdW-DF2": {"apart": {"CH3CH(CH2)N*": "C to 1 Co and 1 Si; H to 1 Co; N to 2 Si", "CH3CH(CH)N*": "C to 2 Si; N to 2 Si", "H*": "H to 1 Co and 1 Si"}, "along_the_path": {"before": {"eV_against_the_top_on_the_structures_mesh": -0.44, "parting_C1–H2_Å": 1.17, "bonded": "C to 1 Co and 1 Si; H to 1 Co; N to 2 Si"}, "top": {"eV_against_the_top_on_the_structures_mesh": 0.0, "parting_C1–H2_Å": 1.79, "bonded": "C to 1 Co and 1 Si; H to 1 Co; N to 2 Si"}, "after": {"eV_against_the_top_on_the_structures_mesh": -0.24, "parting_C1–H2_Å": 2.8, "bonded": "C to 1 Co and 1 Si; H to 1 Co and 1 Si; N to 2 Si"}}, "at_the_top": {"bonds_to_the_slab_Å": {"C1–Si(s)": [1.9], "C1–Co(s)": [2.08], "H2–Co(s)": [1.5], "N10–Si(s)": [1.76, 1.77]}, "own_bonds_Å": {"C1–C4": 1.55, "C4–C6": 1.53, "C4–N10": 1.47}, "bader_charge_e": -2.21, "bader_charges_e": {"C1": -0.79, "C4": 0.36, "C6": 0.03, "N10": -1.79}, "work_function_eV": {"clean": 5.09, "with_it": 4.69}, "d_band_centre_of_the_bonded_atoms_when_clean_eV": -1.17, "largest_move_of_a_slab_atom_Å": 0.16, "wavenumbers_cm-1": "649i 91 199 231 252 302 350 381 512 549 621 728 864 939 948 1012 1045 1084 1193 1237 1281 1352 1432 1438 1925 2859 2935 2972 3007 3022", "structure_Å": "C1 0.00 0.00 1.52; H2 -1.74 0.40 1.55; H3 -0.24 -0.66 2.38; C4 0.64 1.31 2.04; H5 1.72 1.12 2.22; C6 -0.01 1.76 3.35; H7 -1.08 1.95 3.21; H8 0.11 0.98 4.13; H9 0.47 2.68 3.71; N10 0.54 2.40 1.05; Co(s) -1.49 0.19 0.09; Si(s) 0.52 -1.12 0.08; Si(s) -0.81 2.39 -0.09; Si(s) 1.79 3.14 0.04"}}, "run_times": ["a search for a fragment's poses with the learned potential PET-MAD (100 atoms): 743 s on 16 vCPUs (Intel Xeon).", "a search for a step's saddles with the learned potential PET-MAD (100 atoms): 659 s on 16 vCPUs (AMD EPYC).", "rev-vdW-DF2 search for a saddle and its ends in our DFT code, with the learned potential PET-MAD choosing the steps (100 atoms): 555 s on 16 vCPUs (Intel Xeon).", "rev-vdW-DF2 relaxation of a slab in our DFT code (90 atoms): 25 s on 16 vCPUs (AMD EPYC).", "rev-vdW-DF2 single point on a slab in our DFT code, with a search for lower electronic states, 3 runs (90 to 100 atoms): 59 to 506 s each on 16 vCPUs (AMD EPYC, Intel Xeon).", "r²SCAN+rVV10 single point on a slab in our DFT code, with a search for lower electronic states, 2 runs (90 to 100 atoms): 132 to 167 s each on 16 vCPUs (AMD EPYC).", "optB88-vdW single point on a slab in our DFT code, with a search for lower electronic states, 2 runs (90 to 100 atoms): 96 to 154 s each on 16 vCPUs (Intel Xeon).", "RPBE single point on a slab in our DFT code, with a search for lower electronic states, 2 runs (90 to 100 atoms): 38 to 117 s each on 16 vCPUs (AMD EPYC, Intel Xeon).", "searches for saddles and their ends with a learned potential, and not DFT (100 atoms): 24 s on one shared H100.", "rev-vdW-DF2 force constants of an adsorbate by finite differences in our DFT code, 2 runs (100 atoms): 465 to 600 s each on 16 vCPUs (AMD EPYC)."]}